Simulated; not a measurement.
{"material": "amorphous SiO₂/largely crystalline HfO₂ with an oxide layer of 50% Po and 50% Th", "family": "dipole layers between amorphous silica and largely crystalline hafnia", "design": {"dopant": "Th", "codopant": "Po", "share": 50}, "added_cations_1e14_per_cm2": {"Po": 3.63, "Th": 3.63}, "method": "Learned potentials made this structure. NEP89 quenched the two films, and PET-MAD relaxed them, and then, with every mass set to 25 u, melted the middle of the stack at 5000 K, held it at 3200 K for 4.5 ps, cooled it to 1400 K in 9 ps and then to 100 K, and relaxed it. r²SCAN at 500 eV (PAW, Γ point, dipole correction) then relaxed it for up to 12 steps, towards 0.12 eV/Å. Atoms tagged 0 stayed where the potentials put them, and those tagged 2 moved as one body. The undoped stacks' and crystalline oxides' values were calculated beforehand in the DFT code, with the same PAW files. A threshold shift is the vacuum step of a blank, which is the same stack with a layer of HfO₂, less this stack's.", "check_against_measurements": "This method missed its check: for six elements, differences between mean shifts were 0.32 V off, where 0.25 was allowed and predicting no change gives 0.44. That supports a large change's direction, and not its size. The other quantities are unchecked. No measured shift was compared for Po. No measured shift was compared for Th.", "limits": "There is no silicon channel, gate metal or fixed charge, and the layer was put at the interface by hand. The potentials have no explicit long-range electrostatics. PET-MAD's energies favour large dipoles more than r²SCAN's do, so it probably exaggerates differences between layers. The slab's free faces can set its gap. The melt's height is fixed by an assumed volume for each oxide, which the added thickness mostly repeats.", "note": "This is one small glass. Its step scatters from glass to glass by 0.6 to 1.2 V, depending on the layer, so only the mean of many is a prediction. A state's shares are as the DFT code divides it among the atoms, and another division would give other shares.", "zero_of_the_shifts": "The blank only adds HfO₂ to HfO₂, which should shift nothing, yet its vacuum step lies 0.26 ± 0.05 V from that of the stack with no layer, for an unknown cause. So the zero of these shifts is unsure by about that much, and those from the blank were mostly more negative than the measured ones.", "threshold_shift_of_all_cells_V": {"mean": -0.834, "standard_error": 0.07, "cells": 127, "mean_from_the_stack_with_no_layer": -0.569}, "r2SCAN": {"vacuum_step_hafnia_less_silica_eV": 0.685, "slab_gap_eV": 2.069, "highest_filled_state_shares": {"O": 0.96, "Si": 0.0, "Hf": 0.04, "Th": 0.0, "Po": 0.0}, "lowest_empty_state_shares": {"O": 0.44, "Si": 0.02, "Hf": 0.0, "Th": 0.0, "Po": 0.54}, "threshold_shift_V": -2.51, "largest_force_left_eV_per_angstrom": 0.372, "dopants": {"Po": {"effective_coordination_number": 3.32, "oxygen_bond_angstrom": 2.029, "share_of_its_oxygens_on_Si": 0.23, "share_of_its_oxygens_on_Hf": 0.54}, "Th": {"effective_coordination_number": 5.93, "oxygen_bond_angstrom": 2.342, "share_of_its_oxygens_on_Si": 0.22, "share_of_its_oxygens_on_Hf": 0.7}}, "Si_O_Si_bridges": 44, "oxygens_on_one_Si": 8, "O_O_bonds": 0}, "structure_from_the_learned_potentials": {"cell_angstrom": [10.5, 10.5, 30.0], "elements": "O Si O O O O O O Si Si O O O Si O O O Si O O Si O O O Si Si O Si Si Si Si O O O O O O Si Si O Si O Si O O O O O Si Si O O O Si O O O Si O O Si O Si O O Si Si O O O O O Hf O O O Hf O O O O O O O O O Hf O Hf O O O O O O O Hf O O O O O Hf O Hf O O O Hf O Hf Hf Hf O O O Hf O Hf Hf O O O Hf Hf O Hf O Hf O O Hf O O O Hf O Hf Hf Hf O Hf O O O O O Th O O Th Po O O Po O Po O O O O Th O Po O Th O O", "tags": "110000110001111101010001101100011000100010010101110001001001010101101000212111222211222212122122111221111212222212121111211221222122111112122111111111111111111111111111", "positions_angstrom": [[0.356, 3.91, 12.392], [0.75, 1.17, 9.407], [7.84, 9.416, 5.819], [8.157, 5.403, 7.608], [1.144, 0.239, 6.066], [3.814, 4.537, 5.806], [6.628, 8.865, 10.481], [6.883, 0.956, 9.806], [5.002, 1.686, 6.342], [2.759, 5.348, 6.769], [5.724, 2.92, 5.596], [3.127, 10.239, 12.423], [4.611, 10.481, 10.247], [4.517, 0.316, 11.844], [7.563, 6.312, 10.931], [5.639, 7.206, 12.349], [7.448, 3.324, 9.117], [9.134, 6.61, 10.663], [1.737, 1.59, 8.188], [6.272, 3.907, 16.172], [8.158, 5.497, 5.981], [0.932, 2.723, 5.868], [3.029, 6.828, 6.188], [9.479, 5.248, 9.769], [9.439, 6.256, 13.748], [9.995, 9.21, 8.872], [9.702, 8.074, 10.128], [0.026, 2.365, 11.972], [6.322, 9.556, 6.385], [4.019, 7.942, 6.803], [8.679, 4.283, 8.659], [5.134, 5.774, 10.192], [9.825, 7.656, 14.445], [1.177, 5.092, 6.668], [6.14, 9.698, 8.003], [0.122, 8.522, 5.823], [1.321, 1.564, 12.571], [4.744, 5.787, 8.665], [5.435, 4.437, 6.05], [9.903, 0.354, 8.921], [6.102, 5.907, 11.492], [5.652, 0.36, 5.725], [0.051, 3.935, 6.446], [5.763, 4.472, 12.24], [9.838, 3.474, 7.84], [5.094, 3.051, 10.095], [8.956, 8.503, 7.859], [1.518, 0.13, 10.398], [1.593, 0.053, 12.027], [6.219, 2.31, 9.21], [4.578, 7.365, 8.24], [5.369, 8.294, 5.971], [9.338, 4.465, 5.492], [6.455, 8.631, 12.102], [8.583, 6.984, 5.581], [2.973, 9.179, 6.713], [0.23, 2.406, 10.324], [1.333, 9.26, 6.67], [5.412, 1.902, 7.887], [3.188, 3.92, 11.717], [9.041, 8.372, 6.237], [7.109, 0.912, 15.062], [1.845, 1.586, 6.568], [7.855, 8.654, 12.822], [5.596, 4.886, 7.612], [4.692, 3.354, 11.62], [6.064, 10.066, 9.566], [3.397, 1.702, 6.159], [7.883, 5.848, 13.828], [3.217, 5.222, 8.352], [0.969, 8.95, 8.226], [6.674, 5.241, 5.351], [6.546, 7.791, 24.222], [6.899, 7.595, 19.858], [0.003, 6.052, 24.596], [0.94, 9.88, 17.552], [2.484, 9.286, 18.643], [6.358, 0.032, 19.499], [2.444, 9.548, 24.643], [5.249, 9.54, 24.592], [2.763, 4.293, 22.819], [0.044, 4.304, 22.632], [9.413, 7.812, 18.905], [9.62, 9.721, 15.9], [2.445, 6.043, 24.637], [8.019, 0.794, 22.831], [6.545, 0.791, 24.219], [7.691, 9.545, 24.649], [10.242, 4.284, 20.466], [0.05, 0.795, 22.635], [3.646, 5.524, 15.575], [10.495, 2.556, 24.586], [2.769, 0.793, 22.828], [1.326, 5.736, 20.611], [5.3, 7.785, 22.634], [8.022, 7.798, 22.838], [5.038, 7.731, 20.493], [2.825, 8.288, 16.45], [1.438, 9.219, 20.366], [5.292, 4.29, 22.626], [2.439, 2.547, 24.638], [9.322, 9.369, 21.028], [6.493, 0.597, 17.322], [9.614, 4.844, 18.688], [5.447, 4.007, 18.018], [0.052, 7.809, 22.643], [9.222, 0.371, 18.895], [8.016, 4.299, 22.826], [3.883, 6.042, 23.109], [7.686, 2.545, 24.637], [9.134, 6.048, 23.122], [1.295, 4.297, 24.216], [3.218, 6.419, 17.464], [5.298, 0.787, 22.631], [4.264, 9.518, 20.99], [5.248, 6.036, 24.588], [8.083, 6.04, 18.902], [1.423, 3.119, 20.515], [0.3, 7.554, 20.442], [10.052, 0.919, 17.143], [5.244, 2.543, 24.585], [2.992, 0.619, 19.305], [2.094, 5.972, 13.291], [1.301, 7.798, 24.226], [1.296, 0.797, 24.22], [4.054, 6.064, 20.994], [3.885, 9.544, 23.114], [7.691, 6.041, 24.647], [9.129, 2.548, 23.112], [9.209, 6.085, 20.949], [0.001, 9.556, 24.606], [3.88, 2.544, 23.108], [5.278, 6.071, 17.427], [9.369, 2.548, 20.989], [7.466, 9.446, 17.471], [8.015, 9.366, 19.462], [9.917, 1.759, 15.227], [6.541, 4.292, 24.214], [4.694, 0.956, 20.229], [9.138, 9.548, 23.126], [2.77, 7.796, 22.831], [2.925, 4.397, 20.483], [4.012, 7.903, 18.776], [0.637, 2.024, 18.254], [4.74, 1.871, 12.304], [4.039, 2.713, 20.973], [9.935, 6.361, 12.093], [10.311, 7.76, 16.76], [6.747, 4.622, 19.26], [0.586, 9.543, 12.699], [0.494, 0.987, 20.261], [8.049, 2.711, 15.216], [1.341, 5.864, 16.544], [1.482, 7.375, 18.528], [3.924, 9.42, 15.184], [5.439, 8.171, 15.082], [1.594, 5.229, 11.515], [5.581, 9.899, 12.651], [10.23, 5.11, 14.585], [9.18, 1.712, 12.499], [8.124, 6.521, 16.905], [9.21, 10.099, 13.817], [5.335, 2.037, 18.448], [1.797, 4.696, 14.978], [8.096, 2.016, 17.152], [6.33, 6.167, 15.468], [3.466, 4.598, 18.548], [4.635, 0.006, 16.687]]}, "structure_after_r2SCAN": {"cell_angstrom": [10.5, 10.5, 30.0], "elements": "O Si O O O O O O Si Si O O O Si O O O Si O O Si O O O Si Si O Si Si Si Si O O O O O O Si Si O Si O Si O O O O O Si Si O O O Si O O O Si O O Si O Si O O Si Si O O O O O Hf O O O Hf O O O O O O O O O Hf O Hf O O O O O O O Hf O O O O O Hf O Hf O O O Hf O Hf Hf Hf O O O Hf O Hf Hf O O O Hf Hf O Hf O Hf O O Hf O O O Hf O Hf Hf Hf O Hf O O O O O Th O O Th Po O O Po O Po O O O O Th O Po O Th O O", "tags": "110000110001111101010001101100011000100010010101110001001001010101101000212111222211222212122122111221111212222212121111211221222122111112122111111111111111111111111111", "positions_angstrom": [[0.455, 3.997, 12.388], [0.753, 1.178, 9.432], [7.84, 9.416, 5.819], [8.157, 5.403, 7.608], [1.144, 0.239, 6.066], [3.814, 4.537, 5.806], [6.577, 8.803, 10.4], [6.888, 0.935, 9.802], [5.002, 1.686, 6.342], [2.759, 5.348, 6.769], [5.724, 2.92, 5.596], [3.149, 10.189, 12.421], [4.594, 10.488, 10.218], [4.516, 0.296, 11.825], [7.617, 6.282, 10.985], [5.73, 7.224, 12.376], [7.448, 3.324, 9.117], [9.184, 6.623, 10.703], [1.737, 1.59, 8.188], [6.884, 4.493, 16.325], [8.158, 5.497, 5.981], [0.932, 2.723, 5.868], [3.029, 6.828, 6.188], [9.487, 5.261, 9.768], [9.634, 6.458, 13.789], [9.995, 9.21, 8.872], [9.714, 8.081, 10.104], [0.147, 2.438, 12.021], [6.322, 9.556, 6.385], [4.019, 7.942, 6.803], [8.679, 4.283, 8.659], [5.178, 5.806, 10.184], [9.647, 7.888, 14.571], [1.177, 5.092, 6.668], [6.14, 9.698, 8.003], [0.122, 8.522, 5.823], [1.454, 1.616, 12.538], [4.744, 5.787, 8.665], [5.435, 4.437, 6.05], [9.903, 0.354, 8.921], [6.137, 5.904, 11.51], [5.652, 0.36, 5.725], [0.051, 3.935, 6.446], [5.784, 4.459, 12.214], [9.838, 3.474, 7.84], [5.116, 3.035, 10.089], [8.956, 8.503, 7.859], [1.554, 0.146, 10.394], [1.616, 0.077, 12.037], [6.231, 2.296, 9.211], [4.578, 7.365, 8.24], [5.369, 8.294, 5.971], [9.338, 4.465, 5.492], [6.539, 8.634, 12.038], [8.583, 6.984, 5.581], [2.973, 9.179, 6.713], [0.237, 2.407, 10.352], [1.333, 9.26, 6.67], [5.412, 1.902, 7.887], [3.21, 3.878, 11.66], [9.041, 8.372, 6.237], [7.576, 1.246, 15.062], [1.845, 1.586, 6.568], [8.0, 8.726, 12.597], [5.596, 4.886, 7.612], [4.721, 3.334, 11.618], [6.043, 10.058, 9.559], [3.397, 1.702, 6.159], [8.159, 5.806, 13.869], [3.217, 5.222, 8.352], [0.969, 8.95, 8.226], [6.674, 5.241, 5.351], [7.217, 8.436, 24.361], [7.482, 8.238, 19.996], [0.673, 6.697, 24.734], [1.503, 10.33, 17.477], [3.079, 9.874, 18.62], [6.977, 0.604, 19.619], [3.115, 10.194, 24.782], [5.92, 10.185, 24.731], [3.433, 4.938, 22.958], [0.714, 4.949, 22.771], [10.018, 8.399, 19.066], [10.248, 10.21, 15.725], [3.115, 6.688, 24.776], [8.689, 1.439, 22.97], [7.215, 1.437, 24.358], [8.361, 10.19, 24.788], [10.88, 4.933, 20.63], [0.72, 1.44, 22.774], [4.017, 5.866, 15.69], [11.165, 3.201, 24.725], [3.439, 1.438, 22.966], [1.951, 6.404, 20.757], [5.97, 8.43, 22.773], [8.692, 8.443, 22.977], [5.611, 8.376, 20.619], [3.594, 8.786, 16.424], [2.034, 9.86, 20.343], [5.963, 4.935, 22.765], [3.109, 3.193, 24.776], [9.988, 10.002, 21.154], [7.079, 1.123, 17.566], [10.157, 5.388, 18.865], [5.976, 4.602, 18.123], [0.722, 8.454, 22.782], [9.871, 0.97, 18.998], [8.686, 4.944, 22.965], [4.553, 6.688, 23.248], [8.356, 3.19, 24.776], [9.804, 6.693, 23.261], [1.966, 4.942, 24.354], [3.682, 6.962, 17.548], [5.968, 1.432, 22.77], [4.888, 10.162, 21.135], [5.918, 6.681, 24.726], [8.663, 6.615, 19.181], [2.031, 3.773, 20.472], [0.934, 8.206, 20.605], [10.626, 1.4, 17.148], [5.914, 3.188, 24.724], [3.64, 1.176, 19.358], [2.495, 6.038, 13.279], [1.971, 8.443, 24.364], [1.966, 1.442, 24.359], [4.687, 6.695, 21.129], [4.555, 10.189, 23.253], [8.361, 6.686, 24.786], [9.799, 3.194, 23.251], [9.817, 6.732, 21.084], [0.671, 10.201, 24.745], [4.55, 3.189, 23.247], [5.735, 6.647, 17.437], [10.032, 3.183, 21.109], [8.216, 10.035, 17.599], [8.674, 9.957, 19.624], [10.443, 2.446, 15.321], [7.211, 4.938, 24.353], [5.28, 1.567, 20.359], [9.808, 10.194, 23.265], [3.44, 8.441, 22.97], [3.547, 5.039, 20.648], [4.55, 8.467, 18.905], [1.295, 2.477, 18.166], [4.752, 1.847, 12.3], [4.628, 3.327, 21.093], [10.058, 6.503, 12.11], [10.721, 8.314, 16.872], [7.222, 5.281, 19.388], [0.506, 9.658, 12.662], [1.102, 1.634, 20.342], [8.523, 3.09, 15.193], [1.736, 6.486, 16.548], [2.057, 7.956, 18.532], [4.716, 9.976, 15.29], [6.283, 8.818, 15.092], [1.76, 5.286, 11.628], [5.663, 9.92, 12.567], [10.665, 5.49, 14.561], [9.309, 1.849, 12.646], [8.669, 7.062, 17.167], [9.15, 10.223, 13.872], [5.938, 2.637, 18.59], [2.178, 5.092, 15.202], [8.59, 2.459, 17.155], [7.001, 6.713, 15.673], [4.02, 5.21, 18.69], [5.263, 0.475, 16.898]]}, "run_times": ["melt and quench of 2 cells with the learned potential PET-MAD, 64 runs (168 atoms): 4,283 to 6,099 s each on 4 vCPUs (AMD EPYC).", "r²SCAN relaxation, 128 runs (168 atoms): 510 to 3,477 s each on 16 vCPUs (AMD EPYC, Intel Xeon).", "HSE06 single point, 4 runs (168 atoms): 760 to 1,526 s each on 16 vCPUs (AMD EPYC, Intel Xeon)."]}